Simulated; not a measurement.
{"formula": "Ba2MgIn", "space_group": "Imm2", "property": "Bader charges", "method": {"name": "r²SCAN, with Bader's analysis of the density", "program": "our DFT code", "known_error": "In our tests on over 100 crystals, our DFT code's and VASP's mean charges of an element differed by 0.01 e in the median, and by about 0.3 e at most, in perchlorates, where our DFT code's match a calculation with all the electrons."}, "notes": ["Sites are numbered by element in the order of the structure's list, and are given only where an element's atoms differ by 0.05 e or more.", "A Bader charge is not an oxidation state: in a salt it's usually smaller, and in an alloy it also counts how the atoms share the space.", "Our own script averages the atoms' charges, and gives any maximum of the density on a bond between two like atoms of a non-metal or metalloid to those atoms.", "Electrons between the atoms, as in an electride, count as an atom's unless the density has a maximum there."], "caution": "The crystal's structure or ground state is in some doubt; see the notes after the results.", "structure": {"cell": {"a": 4.181, "b": 6.03, "c": 12.359}, "sites": [["Ba", "2a", 0, 0, 0], ["Ba", "2b", 0, 0.5, 0.1908], ["Mg", "2a", 0, 0, 0.415], ["In", "2b", 0, 0.5, 0.7469]], "relaxed_in": "r²SCAN", "starting_structure": "a calculated one from the Alexandria database"}, "values": {"mean_charges_e": {"Ba": 0.95, "Mg": -0.03, "In": -1.88}, "charges_of_unlike_sites_e": {"Ba1": 0.91, "Ba2": 0.99}, "mean_basin_volumes_Å3": {"Ba": 35.1, "Mg": 31.9, "In": 53.6}}, "ground_state": {"method": "r²SCAN", "program": "our DFT code", "energy_above_hull_meV_per_atom": 73, "magnetic_order": "ferrimagnetic"}, "notes_on_the_results": {"notes": ["The remaining notes are on the crystal's structure and ground state.", "The crystal lies 73 meV per atom above another structure of this formula, one from Alexandria in space group Cmcm.", "DFT often gives a metal weak moments that the real one lacks, so this one's may not be real."]}, "run_times": {"this_property": ["Our DFT code, r²SCAN single point with Bader charges, 2 runs (4 atoms, 1,536 k-points, spin-polarised): 1.7 to 2.0 min each on 16 vCPUs (Intel Xeon)."]}}